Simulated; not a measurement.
{"series": "On δ-ZnCl₂(100), one Zn atom takes one NMe₂ after another", "what_changes": "their number", "about": "These values are gathered from the members' own records, and the series may have further members that aren't given here. A pair of members is compared in the methods that have both. The methods disagree on it if two put it in opposite orders, each by more than any stated margin, and it's otherwise too close to tell if one is within that margin. Signs are counted likewise. A percentage is null where the mean size is within the margin. Agreement between methods doesn't show that they're right.", "quantities": [{"quantity": "the energy to take up the last ligand from its acid, in eV", "methods_and_checks": ["A model of a step in thermal atomic layer etching. Materials and reagents are varied systematically, so this pair needn't be a known or workable etch. Each value is the energy of its equation's right side less the left, so a large positive one is a very unfavourable step. What isn't in square brackets is a gas. Each gas is the one written molecule, though some would condense or form dimers, as those of Al and Ga do strongly. Plane-wave PAW DFT, with no zero-point terms. Learned potentials proposed the structures, r²SCAN+rVV10 converged them, and any other method is a single point on those. RPBE has no dispersion term, so can put a state that dispersion binds, as it does a large adsorbed molecule, far too high. This sort missed our check against the temperatures at which chlorosilanes and TiCl₄ begin to etch fluoride powders, which tests only an order. Over 17 cases, the energy of an atom's whole removal from one flat face in r²SCAN+rVV10 put 28 of 38 like pairs (74%) in the measured order, where the mark was 75% and chance gives 50%. Those cases rest on seven slabs, and no other ligand or sort of surface was tested. With two or more ligands on the atom, one search alone can miss a far lower form. "], "members": [{"member": "1", "note": "[surface] + HNMe₂ → [Zn with 1 NMe₂] + HCl. NMe₂ is dimethylamide.", "r²SCAN+rVV10": 0.66, "HSE06-D3(BJ)": 0.71, "rev-vdW-DF2": 0.56, "RPBE": 1.01, "ωB97M-V": 0.6}, {"member": "2", "note": "[Zn with 1 NMe₂] + HNMe₂ → [Zn with 2 NMe₂] + HCl. NMe₂ is dimethylamide.", "r²SCAN+rVV10": 0.83, "HSE06-D3(BJ)": 0.93, "rev-vdW-DF2": 0.8, "RPBE": 1.49, "ωB97M-V": 0.8}], "agreement": {"margin": 0.03, "all methods but RPBE": {"on_each_member's_sign": {"agree": 2, "disagree": 0}, "on_each_pair's_order": {"agree": 1, "disagree": 0}}, "all methods": {"on_each_member's_sign": {"agree": 2, "disagree": 0}, "on_each_pair's_order": {"agree": 1, "disagree": 0}}, "HSE06-D3(BJ) against r²SCAN+rVV10": {"on_each_member's_sign": {"agree": 2, "disagree": 0}, "on_each_pair's_order": {"agree": 1, "disagree": 0}, "mean_difference": 0.075, "mean_absolute_difference_as_percent_of_the_mean_size": 10.1, "mean_absolute_difference_in_changes_between_members_as_percent_of_their_mean_size": 29.4}, "rev-vdW-DF2 against r²SCAN+rVV10": {"on_each_member's_sign": {"agree": 2, "disagree": 0}, "on_each_pair's_order": {"agree": 1, "disagree": 0}, "mean_difference": -0.065, "mean_absolute_difference_as_percent_of_the_mean_size": 8.7, "mean_absolute_difference_in_changes_between_members_as_percent_of_their_mean_size": 41.2}, "ωB97M-V against r²SCAN+rVV10": {"on_each_member's_sign": {"agree": 2, "disagree": 0}, "on_each_pair's_order": {"agree": 1, "disagree": 0}, "mean_difference": -0.045, "mean_absolute_difference_as_percent_of_the_mean_size": 6.0, "mean_absolute_difference_in_changes_between_members_as_percent_of_their_mean_size": 17.6}, "RPBE against r²SCAN+rVV10": {"on_each_member's_sign": {"agree": 2, "disagree": 0}, "on_each_pair's_order": {"agree": 1, "disagree": 0}, "mean_difference": 0.505, "mean_absolute_difference_as_percent_of_the_mean_size": 67.8, "mean_absolute_difference_in_changes_between_members_as_percent_of_their_mean_size": 182.4}}}, {"quantity": "the energy for the atom to leave with its ligands, in eV", "methods_and_checks": ["A model of a step in thermal atomic layer etching. Materials and reagents are varied systematically, so this pair needn't be a known or workable etch. Each value is the energy of its equation's right side less the left, so a large positive one is a very unfavourable step. What isn't in square brackets is a gas. Each gas is the one written molecule, though some would condense or form dimers, as those of Al and Ga do strongly. Plane-wave PAW DFT, with no zero-point terms. Learned potentials proposed the structures, r²SCAN+rVV10 converged them, and any other method is a single point on those. RPBE has no dispersion term, so can put a state that dispersion binds, as it does a large adsorbed molecule, far too high. This sort missed our check against the temperatures at which chlorosilanes and TiCl₄ begin to etch fluoride powders, which tests only an order. Over 17 cases, the energy of an atom's whole removal from one flat face in r²SCAN+rVV10 put 28 of 38 like pairs (74%) in the measured order, where the mark was 75% and chance gives 50%. Those cases rest on seven slabs, and no other ligand or sort of surface was tested. With two or more ligands on the atom, one search alone can miss a far lower form. "], "members": [{"member": "1", "note": "[Zn with 1 NMe₂] → [vacancy] + ZnCl(NMe₂). In r²SCAN+rVV10 the vacancy can heal by 0.8 eV.", "r²SCAN+rVV10": 3.19, "HSE06-D3(BJ)": 3.21, "rev-vdW-DF2": 2.82, "RPBE": 1.43, "ωB97M-V": 3.22}, {"member": "2", "note": "[Zn with 2 NMe₂] → [vacancy] + Zn(NMe₂)₂. In r²SCAN+rVV10 the vacancy can heal by 0.8 eV.", "r²SCAN+rVV10": 3.64, "HSE06-D3(BJ)": 3.61, "rev-vdW-DF2": 3.21, "RPBE": 1.25, "ωB97M-V": 3.74}], "agreement": {"margin": 0.03, "all methods but RPBE": {"on_each_member's_sign": {"agree": 2, "disagree": 0}, "on_each_pair's_order": {"agree": 1, "disagree": 0}}, "all methods": {"on_each_member's_sign": {"agree": 2, "disagree": 0}, "on_each_pair's_order": {"agree": 0, "disagree": 1}}, "HSE06-D3(BJ) against r²SCAN+rVV10": {"on_each_member's_sign": {"agree": 2, "disagree": 0}, "on_each_pair's_order": {"agree": 1, "disagree": 0}, "mean_difference": -0.005, "mean_absolute_difference_as_percent_of_the_mean_size": 0.7, "mean_absolute_difference_in_changes_between_members_as_percent_of_their_mean_size": 11.1}, "rev-vdW-DF2 against r²SCAN+rVV10": {"on_each_member's_sign": {"agree": 2, "disagree": 0}, "on_each_pair's_order": {"agree": 1, "disagree": 0}, "mean_difference": -0.4, "mean_absolute_difference_as_percent_of_the_mean_size": 11.7, "mean_absolute_difference_in_changes_between_members_as_percent_of_their_mean_size": 13.3}, "ωB97M-V against r²SCAN+rVV10": {"on_each_member's_sign": {"agree": 2, "disagree": 0}, "on_each_pair's_order": {"agree": 1, "disagree": 0}, "mean_difference": 0.065, "mean_absolute_difference_as_percent_of_the_mean_size": 1.9, "mean_absolute_difference_in_changes_between_members_as_percent_of_their_mean_size": 15.6}, "RPBE against r²SCAN+rVV10": {"on_each_member's_sign": {"agree": 2, "disagree": 0}, "on_each_pair's_order": {"agree": 0, "disagree": 1}, "mean_difference": -2.08, "mean_absolute_difference_as_percent_of_the_mean_size": 60.8, "mean_absolute_difference_in_changes_between_members_as_percent_of_their_mean_size": 140.0}}}, {"quantity": "the energy of the whole removal from this site, in eV", "methods_and_checks": ["A model of a step in thermal atomic layer etching. Materials and reagents are varied systematically, so this pair needn't be a known or workable etch. Each value is the energy of its equation's right side less the left, so a large positive one is a very unfavourable step. What isn't in square brackets is a gas. Each gas is the one written molecule, though some would condense or form dimers, as those of Al and Ga do strongly. Plane-wave PAW DFT, with no zero-point terms. Learned potentials proposed the structures, r²SCAN+rVV10 converged them, and any other method is a single point on those. RPBE has no dispersion term, so can put a state that dispersion binds, as it does a large adsorbed molecule, far too high. This sort missed our check against the temperatures at which chlorosilanes and TiCl₄ begin to etch fluoride powders, which tests only an order. Over 17 cases, the energy of an atom's whole removal from one flat face in r²SCAN+rVV10 put 28 of 38 like pairs (74%) in the measured order, where the mark was 75% and chance gives 50%. Those cases rest on seven slabs, and no other ligand or sort of surface was tested. With two or more ligands on the atom, one search alone can miss a far lower form. "], "members": [{"member": "1", "note": "[surface] + HNMe₂ → [vacancy] + ZnCl(NMe₂) + HCl. In r²SCAN+rVV10 the vacancy can heal by 0.8 eV.", "r²SCAN+rVV10": 3.85, "HSE06-D3(BJ)": 3.92, "rev-vdW-DF2": 3.38, "RPBE": 2.43, "ωB97M-V": 3.81}, {"member": "2", "note": "[surface] + 2 HNMe₂ → [vacancy] + Zn(NMe₂)₂ + 2 HCl. In r²SCAN+rVV10 the vacancy can heal by 0.8 eV.", "r²SCAN+rVV10": 5.14, "HSE06-D3(BJ)": 5.26, "rev-vdW-DF2": 4.58, "RPBE": 3.75, "ωB97M-V": 5.14}], "agreement": {"margin": 0.03, "all methods but RPBE": {"on_each_member's_sign": {"agree": 2, "disagree": 0}, "on_each_pair's_order": {"agree": 1, "disagree": 0}}, "all methods": {"on_each_member's_sign": {"agree": 2, "disagree": 0}, "on_each_pair's_order": {"agree": 1, "disagree": 0}}, "HSE06-D3(BJ) against r²SCAN+rVV10": {"on_each_member's_sign": {"agree": 2, "disagree": 0}, "on_each_pair's_order": {"agree": 1, "disagree": 0}, "mean_difference": 0.095, "mean_absolute_difference_as_percent_of_the_mean_size": 2.1, "mean_absolute_difference_in_changes_between_members_as_percent_of_their_mean_size": 3.9}, "rev-vdW-DF2 against r²SCAN+rVV10": {"on_each_member's_sign": {"agree": 2, "disagree": 0}, "on_each_pair's_order": {"agree": 1, "disagree": 0}, "mean_difference": -0.515, "mean_absolute_difference_as_percent_of_the_mean_size": 11.5, "mean_absolute_difference_in_changes_between_members_as_percent_of_their_mean_size": 7.0}, "ωB97M-V against r²SCAN+rVV10": {"on_each_member's_sign": {"agree": 2, "disagree": 0}, "on_each_pair's_order": {"agree": 1, "disagree": 0}, "mean_difference": -0.02, "mean_absolute_difference_as_percent_of_the_mean_size": 0.4, "mean_absolute_difference_in_changes_between_members_as_percent_of_their_mean_size": 3.1}, "RPBE against r²SCAN+rVV10": {"on_each_member's_sign": {"agree": 2, "disagree": 0}, "on_each_pair's_order": {"agree": 1, "disagree": 0}, "mean_difference": -1.4, "mean_absolute_difference_as_percent_of_the_mean_size": 31.3, "mean_absolute_difference_in_changes_between_members_as_percent_of_their_mean_size": 2.3}}}, {"quantity": "the energy of the whole removal from the bulk crystal, in eV", "methods_and_checks": ["A model of a step in thermal atomic layer etching. Materials and reagents are varied systematically, so this pair needn't be a known or workable etch. Each value is the energy of its equation's right side less the left, so a large positive one is a very unfavourable step. What isn't in square brackets is a gas. Each gas is the one written molecule, though some would condense or form dimers, as those of Al and Ga do strongly. Plane-wave PAW DFT, with no zero-point terms. Learned potentials proposed the structures, r²SCAN+rVV10 converged them, and any other method is a single point on those. RPBE has no dispersion term, so can put a state that dispersion binds, as it does a large adsorbed molecule, far too high. This sort missed our check against the temperatures at which chlorosilanes and TiCl₄ begin to etch fluoride powders, which tests only an order. Over 17 cases, the energy of an atom's whole removal from one flat face in r²SCAN+rVV10 put 28 of 38 like pairs (74%) in the measured order, where the mark was 75% and chance gives 50%. Those cases rest on seven slabs, and no other ligand or sort of surface was tested. With two or more ligands on the atom, one search alone can miss a far lower form. "], "members": [{"member": "1", "note": "[Zn's share of the crystal] + HNMe₂ → ZnCl(NMe₂) + HCl.", "r²SCAN+rVV10": 2.88, "HSE06-D3(BJ)": 2.92, "rev-vdW-DF2": 2.47, "RPBE": 1.71, "ωB97M-V": 2.86}, {"member": "2", "note": "[Zn's share of the crystal] + 2 HNMe₂ → Zn(NMe₂)₂ + 2 HCl.", "r²SCAN+rVV10": 4.17, "HSE06-D3(BJ)": 4.25, "rev-vdW-DF2": 3.66, "RPBE": 3.02, "ωB97M-V": 4.18}], "agreement": {"margin": 0.03, "all methods but RPBE": {"on_each_member's_sign": {"agree": 2, "disagree": 0}, "on_each_pair's_order": {"agree": 1, "disagree": 0}}, "all methods": {"on_each_member's_sign": {"agree": 2, "disagree": 0}, "on_each_pair's_order": {"agree": 1, "disagree": 0}}, "HSE06-D3(BJ) against r²SCAN+rVV10": {"on_each_member's_sign": {"agree": 2, "disagree": 0}, "on_each_pair's_order": {"agree": 1, "disagree": 0}, "mean_difference": 0.06, "mean_absolute_difference_as_percent_of_the_mean_size": 1.7, "mean_absolute_difference_in_changes_between_members_as_percent_of_their_mean_size": 3.1}, "rev-vdW-DF2 against r²SCAN+rVV10": {"on_each_member's_sign": {"agree": 2, "disagree": 0}, "on_each_pair's_order": {"agree": 1, "disagree": 0}, "mean_difference": -0.46, "mean_absolute_difference_as_percent_of_the_mean_size": 13.0, "mean_absolute_difference_in_changes_between_members_as_percent_of_their_mean_size": 7.8}, "ωB97M-V against r²SCAN+rVV10": {"on_each_member's_sign": {"agree": 2, "disagree": 0}, "on_each_pair's_order": {"agree": 1, "disagree": 0}, "mean_difference": -0.005, "mean_absolute_difference_as_percent_of_the_mean_size": 0.4, "mean_absolute_difference_in_changes_between_members_as_percent_of_their_mean_size": 2.3}, "RPBE against r²SCAN+rVV10": {"on_each_member's_sign": {"agree": 2, "disagree": 0}, "on_each_pair's_order": {"agree": 1, "disagree": 0}, "mean_difference": -1.16, "mean_absolute_difference_as_percent_of_the_mean_size": 32.9, "mean_absolute_difference_in_changes_between_members_as_percent_of_their_mean_size": 1.6}}}]}